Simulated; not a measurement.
{"formula": "Ti2NbIn2", "space_group": "C2/m", "property": "relaxed structure and formation energy", "method": {"name": "r²SCAN", "program": "dft", "known_error": "On alloys and other crystals with few anions or none in our tests, it missed measured formation enthalpies by 0.05 eV per atom and volumes by 1.5% on average. Its competing phases and elements may have used any of our builds. Put on one zero, their energies agreed within 0.13 meV per atom in nine of ten, but about one magnetic run in fifty ended in another state."}, "notes": ["DFT took every step of the relaxation. No distortion of lower symmetry was looked for, except any that an order of spins or orbitals brings, so the crystal may be unstable against one.", "The hull is built from a list of measured and predicted phases of these elements, in the same method. Most of those were relaxed by a learned potential and then loosely by DFT, which in a few left the potential's cell as it was.", "In our tests the cohesive energies of 22 transition metals missed by 0.4 eV per atom on average, and a compound carries its elements' errors in proportion.", "The states at the Fermi level are averaged over about 0.1 eV.", "The formation energy is relative to ω-Ti (lower in r²SCAN than its usual form), bcc Nb and tetragonal In.", "Our list of phases has no other structure of this formula, so none was compared."], "caution": "Some of these results are doubtful; see the notes after them.", "values": {"formation_energy_eV_per_atom": -0.138, "energy_above_hull_meV_per_atom": 83, "cohesive_energy_eV_per_atom": 4.26, "band_gap_eV": 0.0, "states_at_fermi_level_per_eV_per_atom": 0.73, "unenhanced_sommerfeld_coefficient_mJ_per_K2_per_mol_of_atoms": 1.73, "density_g_per_cm3": 7.29, "volume_Å3_per_atom": 19.05, "magnetic_order": "antiferromagnetic", "kind_of_order_is_decided_in_this_method": true, "net_moment_μB_per_formula_unit": 0.0, "dimensions_of_bonding": 3, "is_polar": false, "nearest_neighbours_Å": {"Ti–Nb": 2.74, "Ti–In": 2.95}, "neighbours": {"Ti": "3 Nb (2 at 2.74 and 1 at 3.52 Å), 5 Ti (2 at 2.90, 2 at 3.48 and 1 at 3.57 Å) and 6 In (5 at 2.95 to 3.01 and 1 at 3.39 Å)", "Nb": "6 Ti (4 at 2.74 and 2 at 3.52 Å), 6 In (4 at 2.96 and 2 at 3.26 Å) and 2 Nb at 3.48 Å", "In": "6 Ti (5 at 2.95 to 3.01 and 1 at 3.39 Å), 3 Nb (2 at 2.96 and 1 at 3.26 Å) and 5 In (2 at 3.06, 1 at 3.24 and 2 at 3.48 Å)"}, "lowest_mixture_of_other_formulas": [{"formula": "TiNbIn", "space_group": "P6_3/mmc", "share_of_atoms": 0.6, "formation_energy_eV_per_atom": -0.193, "structure_is_by_analogy": true}, {"formula": "TiIn", "space_group": "P4/mmm", "share_of_atoms": 0.4, "formation_energy_eV_per_atom": -0.263, "structure_is_from": "the Materials Project"}], "energy_above_that_mixture_meV_per_atom": 83}, "structure": {"cell": {"a": 10.286, "b": 3.476, "c": 7.233, "beta": 132.55}, "sites": [["Ti", "4i", 0.4025, 0, 0.6309], ["Nb", "2a", 0, 0, 0], ["In", "4i", 0.1927, 0, 0.7818]], "relaxed_in": "r²SCAN", "before_relaxation": {"source": "a calculated one from the Alexandria database", "space_group": "C2/m", "cell": {"a": 10.327, "b": 3.49, "c": 7.238, "beta": 132.67}, "sites": [["Ti", "4i", 0.4025, 0, 0.6331], ["Nb", "2a", 0, 0, 0], ["In", "4i", 0.1916, 0, 0.7799]]}}, "notes_on_the_results": {"notes": ["Only some starts reach its moments, and DFT often gives such a metal moments that the real one lacks, so this one's may not be real.", "In its magnetic order, a distortion strains the crystal by up to 0.4% and shifts atoms by up to 0.01 Å, which is averaged out in the structure that is given."]}, "run_times": {"relaxation_and_ground_state": ["The learned potential PET-MAD, first guess at the structure, which DFT may not use (5 atoms): 12 s on 4 vCPUs (AMD EPYC).", "r²SCAN single point (5 atoms, 96 k-points, spin-polarised): 22 s on 4 vCPUs (Intel Xeon).", "r²SCAN relaxation, 9 runs: from 10 s (5 atoms, 375 k-points, 6 steps) to 3.6 min (20 atoms, 144 k-points, spin-polarised, 13 steps) on 16 vCPUs, summing to 11 min.", "r²SCAN relaxation (5 atoms, 160 k-points, 4 steps): 20 s on 4 vCPUs (Intel Xeon).", "r²SCAN single point, 21 runs: from 12 s (5 atoms, 576 k-points, light settings) to 62 s (5 atoms, 540 k-points, spin-polarised, light settings) on 4 vCPUs (Intel Xeon), summing to 9.0 min.", "r²SCAN single point, 28 runs (spin-polarised): from 8 s (10 atoms, 288 k-points, light settings) to 59 s (10 atoms, 560 k-points) on 16 vCPUs, summing to 8.4 min.", "r²SCAN single point with band energies (10 atoms, 560 k-points, bands at 580 k-points, spin-polarised): 72 s on 16 vCPUs (AMD EPYC).", "Together these used 6.1 vCPU-hours."]}}